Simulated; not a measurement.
{"formula": "Ca4GeSi", "space_group": "R-3m", "property": "spin–orbit splittings at the band edges", "method": {"name": "r²SCAN with spin–orbit coupling", "program": "dft", "known_error": "In our tests on 11 semiconductors with no atom heavier than tellurium, r²SCAN's split-off energies were typically 5% under the measured ones (in Carrier and Wei, arXiv:cond-mat/0403409), while its gaps are usually too narrow, and its spin splittings have had only one test against measurement (Sakano et al., arXiv:1205.3005)."}, "notes": ["The bands, and so the gap, were made self-consistent with spin–orbit coupling, with no atom moved.", "The crystal has an inversion, which with time reversal keeps every level twofold, so no band's spins are split.", "Coordinates of k are in the reciprocal axes of the conventional cell."], "structure": {"cell": {"a": 5.068, "c": 24.827}, "sites": [["Ca", "6c", 0, 0, 0.1251], ["Ca", "6c", 0, 0, 0.3751], ["Ge", "3a", 0, 0, 0], ["Si", "3b", 0, 0, 0.5]], "relaxed_in": "r²SCAN", "starting_structure": "a guess, made by putting other elements into another crystal's structure, and relaxing or resizing it with learned potentials"}, "values": {"r²SCAN_gap_without_the_coupling_eV": 0.8, "r²SCAN_gap_with_the_coupling_eV": 0.77, "valence_top_at": "zone-boundary point k = (0, 0.5, 1)", "conduction_bottom_at": "zone-boundary point k = (0, 0.5, 1)", "valence_spin_splitting_meV": 0, "valence_spin_splitting_coefficient_α_eV_Å": 0, "conduction_spin_splitting_meV": 0, "conduction_spin_splitting_coefficient_α_eV_Å": 0}, "ground_state": {"method": "r²SCAN", "program": "dft", "energy_above_hull_meV_per_atom": 0, "magnetic_order": "none"}, "notes_on_the_results": {"notes": ["Without the coupling, neither edge is a threefold level that lies clear of the other bands, so no split-off energy is given.", "The remaining notes are on the crystal's structure and ground state.", "At its size, the gap in r²SCAN is typically 20 to 40% too narrow, by our tests, and can be under half the real one."]}, "run_times": {"this_property": ["r²SCAN+SOC single point with band energies (6 atoms, 108 k-points, with a search for the band edges over many further k-points): 8 s on 16 vCPUs (AMD EPYC)."]}}